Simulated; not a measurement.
{"formula": "SrPbMn2Cl8", "space_group": "I-4m2", "property": "effective masses", "method": {"name": "r²SCAN+U+rVV10 without spin–orbit coupling or phonons, as the bare bands' conductivity masses, averaged over each edge's carriers at 300 K", "program": "The DFT code and BoltzTraP2 26.3.1", "known_error": "We have no test on magnets, whose masses depend strongly on the functional and the U."}, "notes": ["A carrier's mass is the harmonic mean over directions.", "The distance to the next band is the least at one k-point, among the states within 0.1 eV of the edge.", "A density-of-states mass is that of one band with both spins which would hold as many carriers.", "Spin–orbit coupling on its heavy atoms can change the masses markedly.", "The moments are held in their order, which a real crystal may have lost at 300 K. Another order, even of nearly the same energy, can halve or double a heavy mass.", "Values are capped at 50 mₑ. A heavier mass is only rough, and the interpolation's noise can make it far too light.", "These masses can depend strongly on the U, and with the same U two codes differed by a quarter in one of our tests. Real carriers in such a crystal may hop as small polarons, which are left out.", "Coordinates of k are in the reciprocal axes of the conventional cell.", "The remaining notes are on the crystal's structure and ground state.", "In our tests on five chlorides and bromides, the gap in r²SCAN with a U was up to 1.5 eV too narrow.", "With spin–orbit coupling a gap in r²SCAN+U+rVV10 is usually too narrow, so it needn't be nearer the real one than the gap without.", "r²SCAN+U+rVV10 can choose the wrong magnetic order, or give one to a crystal that really has none."], "structure": {"cell": {"a": 9.207, "c": 8.392}, "sites": [["Sr", "2a", 0, 0, 0], ["Pb", "2c", 0, 0.5, 0.25], ["Mn", "2b", 0, 0, 0.5], ["Mn", "2d", 0, 0.5, 0.75], ["Cl", "8i", 0.1873, 0, 0.691], ["Cl", "8i", 0.3122, 0, 0.0597]], "relaxed_in": "r²SCAN+U+rVV10 (U = 1.7 eV on Mn)", "starting_structure": "a calculated one from the Alexandria database"}, "values": {"electron_mass_mₑ": 1.1, "electron_masses_by_direction_mₑ": {"in the ab plane": 0.82, "along c": 2.9}, "electron_density_of_states_mass_mₑ": 1.5, "effective_density_of_conduction_states_at_300_K_per_cm3": 4.5e+19, "conduction_bottom_at": "zone-boundary point k = (0.5, 0.5, 0)", "distance_to_the_next_conduction_band_of_its_spin_eV": 0.21, "distance_to_the_conduction_bottom_of_the_other_spin_eV": 0.01, "hole_mass_mₑ": 1.1, "hole_masses_by_direction_mₑ": {"in the ab plane": 0.76, "along c": "over 50"}, "hole_density_of_states_mass_mₑ": 2.2, "effective_density_of_valence_states_at_300_K_per_cm3": 7.9e+19, "valence_top_at": "zone-boundary point k = (0.5, 0.5, 0.5)", "distance_to_the_next_valence_band_of_its_spin_eV": 0.27, "distance_to_the_valence_top_of_the_other_spin_eV": 0.31}, "ground_state": {"method": "r²SCAN+U+rVV10", "program": "dft", "energy_above_hull_meV_per_atom": 85, "magnetic_order": "ferrimagnetic"}, "notes_on_the_results": {"notes": ["The valence band comes within 0.02 eV of its top at the zone-boundary point k = (0.5, 0.5, 0) too.", "Holes, whose edge lies at the zone-boundary point k = (0.5, 0.5, 0.5): 0.76 mₑ in the ab plane and 280 along c, with a harmonic mean of 1.14. Their band comes within 0.02 eV of that edge at the zone-boundary point k = (0.5, 0.5, 0), where the gap counts as direct. Their density-of-states mass, that of one band with both spins which would hold as many carriers as all their valleys do, is 2.15 mₑ. At the edge's own wavevector, the next band of its spin lies 0.44 eV lower. Among the states within 0.1 eV of the edge, that vertical distance falls to about 0.27 eV. The other spin's edge lies about 0.31 eV lower.", "The remaining notes are on the crystal's structure and ground state.", "Its opposed Mn moments are equal, as in an antiferromagnet, and it counts as ferrimagnetic only because no symmetry relates their sites."]}, "run_times": {"this_property": ["r²SCAN+U+rVV10 single point with band energies, 6 runs (12 atoms, 128 k-points, spin-polarised): from 9 s (bands at 27 k-points) to 1.8 min (bands at 320 k-points) on 16 vCPUs, summing to 5.8 min.", "BoltzTraP2, band interpolation and Boltzmann transport (12 atoms, 11 bands, 428 irreducible k-points): 10 s on 4 vCPUs (AMD EPYC).", "Together these used 93 vCPU-minutes."]}}